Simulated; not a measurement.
{"material": "amorphous Si₀.₆Ti₀.₄O₂ on GaN", "family": "amorphous insulators on GaN and silicon carbide", "design": {"channel": "GaN", "host": "Si", "guest": "Ti", "share": 0.4, "nitrogen": 0}, "what": "one cell of amorphous Si₀.₆Ti₀.₄O₂", "formula": "Ti15O74Si22", "method": "Quenched from the melt with the learned potential PET-MAD, which also gave the vibrations, and relaxed with its cell in r²SCAN (our DFT code). The gap with vibrations is from one snapshot, so its difference from the gap at rest is noisy. A gap is at Γ. It passes over one filled level for every 20 anions, and up to as many empty ones that are spread over fewer than ten atoms. The optical permittivity is from r²SCAN in VASP.", "check_against_measurements": {"summary": "Barriers for holes were compared with 18 photoemission values from three groups, mostly of simple oxides on GaN. A change of insulator within one group's values was 0.63 eV off, against 1.03 eV for predicting no change, but among the metal oxides alone it was hardly better than predicting no change. Barriers for electrons failed the same check (1.6 eV off, no better than no change), and oxynitrides, the interface's own dipole and the other properties are unchecked.", "properties": {"barrier for holes": {"bar": "missed, with an error in a change of 0.63 eV, where 0.5 was allowed and predicting no change gives 1.03", "least_change_taken_as_resolved": "0.65 eV"}}, "failed": {"barrier for electrons": "an error in a change of 1.63 eV, against a bar of 0.50 and 1.60 for predicting no change"}}, "known_limit": "Against 12 measured cases on GaN and SiC, ten of this method's conduction edges were within about 0.8 eV, as often high as low. MgO's was about 3 eV too low, and that of an oxide of Al and Ti 1.5 eV too high. So a change in the barrier for electrons between insulators was no better than predicting none.", "caveats": ["By our own rule, a cell is partly crystallised if its cations' strongest Bragg peak is over half a perfect crystal's. Glassy ones have 0.15 to 0.4 of it, and some lie between.", "The hybrid's gaps of these glasses can miss those of real films by about 2 eV either way. Silica's is 9.9 eV against a measured 8.9 (Afanas'ev and Stesmans, 2000), and MgO's barriers on GaN are 2.3 eV for holes and 0.1 for electrons, against a measured 1.2 and 2.8 (Supardan and colleagues, 2019)."], "quench_ps": 13.8, "partly_crystallised": false, "density_g_cm3": 2.511, "optical_permittivity_zz": 2.78, "gap_ev": {"r2scan": 4.112, "hse06": 5.418, "dielectric_dependent_pbe0": 7.341, "dielectric_dependent_pbe0_with_vibrations": 7.033}, "cations": {"Si": {"anions_around": 4.0, "median_bond_angstrom": 1.624}, "Ti": {"anions_around": 4.533, "median_bond_angstrom": 1.839}}, "largest_force_left_ev_angstrom": 0.048, "structure_from_learned_potential": {"lattice_angstrom": [[11.866, 0.0, 0.0], [0.0, 11.866, 0.0], [0.0, 0.0, 11.866]], "sites_fractional": [["Si", 0.0456, 0.2499, 0.4144], ["O", 0.3481, 0.5024, 0.6399], ["Ti", 0.1173, 0.5582, 0.1211], ["O", 0.1275, 0.5512, 0.2764], ["O", 0.5923, 0.4697, 0.6197], ["Si", 0.6683, 0.7583, 0.3183], ["Si", 0.5448, 0.4706, 0.0848], ["O", 0.8506, 0.0219, 0.2563], ["O", 0.3497, 0.2199, 0.3661], ["O", 0.1392, 0.8509, 0.8943], ["O", 0.4519, 0.24, 0.5674], ["Ti", 0.1829, 0.7068, 0.4349], ["Ti", 0.4711, 0.5412, 0.5603], ["O", 0.6999, 0.7131, 0.1938], ["O", 0.2167, 0.8724, 0.1097], ["O", 0.9881, 0.4512, 0.7301], ["O", 0.5466, 0.8266, 0.7615], ["O", 0.4816, 0.6863, 0.6006], ["O", 0.9142, 0.2501, 0.446], ["Si", 0.2104, 0.3128, 0.0614], ["O", 0.1136, 0.2183, 0.0738], ["O", 0.3191, 0.458, 0.8516], ["Si", 0.1352, 0.8026, 0.0229], ["Si", 0.7954, 0.5631, 0.4152], ["O", 0.9163, 0.5329, 0.3603], ["O", 0.4513, 0.2829, 0.7959], ["O", 0.6085, 0.3723, 0.1584], ["O", 0.2418, 0.1012, 0.2084], ["O", 0.5293, 0.9016, 0.5454], ["O", 0.8772, 0.1714, 0.0817], ["Ti", 0.6794, 0.9458, 0.9827], ["Ti", 0.9132, 0.3223, 0.7756], ["O", 0.4975, 0.0797, 0.7104], ["O", 0.7032, 0.4899, 0.3452], ["O", 0.82, 0.9618, 0.046], ["Si", 0.7216, 0.4247, 0.6106], ["Si", 0.8103, 0.2088, 0.5227], ["O", 0.4753, 0.5031, 0.4075], ["Ti", 0.8155, 0.0485, 0.7487], ["O", 0.0308, 0.0278, 0.1394], ["O", 0.8939, 0.344, 0.9282], ["O", 0.5389, 0.7188, 0.3434], ["Ti", 0.5753, 0.4226, 0.3084], ["Si", 0.0489, 0.5105, 0.3828], ["O", 0.4759, 0.5182, 0.1972], ["O", 0.3918, 0.6598, 0.7964], ["Si", 0.1105, 0.1312, 0.1799], ["Si", 0.894, 0.0431, 0.1281], ["Ti", 0.0595, 0.8734, 0.7638], ["Ti", 0.1433, 0.1513, 0.6603], ["O", 0.3665, 0.9018, 0.2976], ["Si", 0.333, 0.2028, 0.231], ["O", 0.3417, 0.7091, 0.2012], ["O", 0.69, 0.2508, 0.9995], ["Ti", 0.5953, 0.1886, 0.1096], ["Si", 0.4672, 0.2092, 0.4358], ["Si", 0.9343, 0.6742, 0.0121], ["O", 0.9985, 0.7919, 0.0463], ["Si", 0.2554, 0.9066, 0.6049], ["O", 0.1564, 0.4351, 0.0426], ["O", 0.0854, 0.596, 0.4834], ["O", 0.793, 0.5249, 0.5468], ["O", 0.3395, 0.8464, 0.6921], ["O", 0.2993, 0.2767, 0.9637], ["O", 0.0811, 0.3814, 0.4076], ["O", 0.1813, 0.8087, 0.5471], ["O", 0.7572, 0.6948, 0.4024], ["O", 0.8541, 0.1745, 0.648], ["O", 0.0613, 0.1897, 0.2936], ["O", 0.5575, 0.2931, 0.3796], ["O", 0.4489, 0.1881, 0.1634], ["O", 0.9686, 0.5805, 0.1063], ["O", 0.6194, 0.805, 0.009], ["Ti", 0.5884, 0.9559, 0.6839], ["O", 0.7234, 0.313, 0.5319], ["O", 0.6618, 0.8939, 0.3309], ["Ti", 0.4225, 0.6316, 0.3045], ["O", 0.1564, 0.9791, 0.6745], ["O", 0.3195, 0.984, 0.5141], ["O", 0.4804, 0.4055, 0.9854], ["O", 0.6909, 0.987, 0.8354], ["O", 0.1817, 0.5984, 0.7551], ["O", 0.7779, 0.3866, 0.7275], ["O", 0.9399, 0.9618, 0.7756], ["O", 0.0504, 0.2267, 0.7446], ["O", 0.1686, 0.7944, 0.3098], ["O", 0.837, 0.1626, 0.8566], ["O", 0.3227, 0.6522, 0.4242], ["O", 0.6703, 0.1488, 0.232], ["Si", 0.6801, 0.6951, 0.0601], ["Si", 0.2746, 0.8277, 0.2274], ["O", 0.9814, 0.6259, 0.8932], ["O", 0.1162, 0.1872, 0.5139], ["O", 0.2879, 0.1754, 0.6993], ["O", 0.5893, 0.0475, 0.044], ["Si", 0.3905, 0.3529, 0.8963], ["O", 0.7298, 0.985, 0.6364], ["Si", 0.4421, 0.7564, 0.7131], ["Si", 0.4237, 0.1929, 0.6944], ["Ti", 0.7184, 0.0409, 0.3271], ["Si", 0.3097, 0.5559, 0.761], ["O", 0.177, 0.6717, 0.0387], ["O", 0.0092, 0.7466, 0.7034], ["O", 0.2755, 0.3183, 0.1828], ["O", 0.6146, 0.5766, 0.0365], ["Si", 0.8218, 0.2344, 0.973], ["O", 0.7507, 0.1058, 0.4583], ["O", 0.5141, 0.0825, 0.4079], ["Ti", 0.0314, 0.5966, 0.7551], ["Ti", 0.4447, 0.9475, 0.4294], ["O", 0.8016, 0.6883, 0.0001]]}, "structure_after_r2scan": {"lattice_angstrom": [[12.043, -0.02, -0.101], [-0.02, 11.839, -0.266], [-0.101, -0.266, 11.695]], "sites_fractional": [["Si", 0.0479, 0.2463, 0.4129], ["O", 0.3533, 0.5014, 0.6499], ["Ti", 0.1159, 0.5639, 0.1281], ["O", 0.12, 0.5593, 0.2908], ["O", 0.5989, 0.4709, 0.63], ["Si", 0.6771, 0.7567, 0.3233], ["Si", 0.551, 0.4666, 0.0916], ["O", 0.8633, 0.0265, 0.2547], ["O", 0.3501, 0.2237, 0.3602], ["O", 0.1318, 0.8469, 0.8888], ["O", 0.4435, 0.2474, 0.5686], ["Ti", 0.1786, 0.6983, 0.4215], ["Ti", 0.4762, 0.537, 0.5724], ["O", 0.7083, 0.7058, 0.1976], ["O", 0.2201, 0.8689, 0.1029], ["O", 0.9908, 0.4397, 0.7208], ["O", 0.53, 0.843, 0.7679], ["O", 0.4813, 0.6846, 0.6094], ["O", 0.918, 0.2465, 0.4409], ["Si", 0.2073, 0.3153, 0.0587], ["O", 0.1136, 0.2189, 0.0682], ["O", 0.3299, 0.4747, 0.8688], ["Si", 0.1315, 0.8002, 0.0177], ["Si", 0.7978, 0.5669, 0.4305], ["O", 0.9163, 0.5307, 0.3773], ["O", 0.4469, 0.2918, 0.7957], ["O", 0.6146, 0.3718, 0.167], ["O", 0.2454, 0.1022, 0.1942], ["O", 0.5184, 0.8993, 0.5447], ["O", 0.88, 0.1723, 0.0829], ["Ti", 0.6794, 0.9395, 0.9755], ["Ti", 0.9138, 0.3169, 0.7764], ["O", 0.4939, 0.0871, 0.7086], ["O", 0.7034, 0.4922, 0.3608], ["O", 0.818, 0.9619, 0.0415], ["Si", 0.7277, 0.4314, 0.6207], ["Si", 0.8155, 0.2154, 0.5202], ["O", 0.4746, 0.5093, 0.414], ["Ti", 0.8122, 0.0467, 0.7402], ["O", 0.0335, 0.0262, 0.1244], ["O", 0.8971, 0.3411, 0.9325], ["O", 0.5474, 0.7231, 0.3457], ["Ti", 0.577, 0.4239, 0.3186], ["Si", 0.0478, 0.5078, 0.396], ["O", 0.4831, 0.5178, 0.2043], ["O", 0.3817, 0.6746, 0.8025], ["Si", 0.1144, 0.1297, 0.1703], ["Si", 0.8981, 0.0437, 0.1229], ["Ti", 0.0532, 0.8684, 0.7556], ["Ti", 0.1417, 0.1486, 0.6623], ["O", 0.3622, 0.8998, 0.2961], ["Si", 0.3355, 0.2043, 0.2222], ["O", 0.3484, 0.7031, 0.1956], ["O", 0.6941, 0.2506, 0.0029], ["Ti", 0.5966, 0.1859, 0.1057], ["Si", 0.4632, 0.2125, 0.4357], ["Si", 0.9347, 0.6695, 0.0071], ["O", 0.997, 0.7903, 0.0423], ["Si", 0.2441, 0.9067, 0.5972], ["O", 0.151, 0.437, 0.0493], ["O", 0.0932, 0.5911, 0.4999], ["O", 0.7954, 0.5368, 0.565], ["O", 0.3268, 0.8431, 0.6814], ["O", 0.2909, 0.2838, 0.955], ["O", 0.0821, 0.3782, 0.4066], ["O", 0.1693, 0.8135, 0.5281], ["O", 0.7631, 0.6982, 0.4127], ["O", 0.8573, 0.1804, 0.6469], ["O", 0.0674, 0.1838, 0.2898], ["O", 0.5561, 0.2948, 0.3865], ["O", 0.4513, 0.1884, 0.1579], ["O", 0.9706, 0.5819, 0.1049], ["O", 0.6259, 0.7985, 0.0113], ["Ti", 0.581, 0.9622, 0.6821], ["O", 0.7353, 0.3239, 0.5303], ["O", 0.6797, 0.8926, 0.3314], ["Ti", 0.4284, 0.637, 0.3085], ["O", 0.1489, 0.9779, 0.673], ["O", 0.3098, 0.9894, 0.5159], ["O", 0.4816, 0.3939, 0.9967], ["O", 0.6956, 0.9786, 0.8275], ["O", 0.1803, 0.5894, 0.76], ["O", 0.7814, 0.39, 0.7378], ["O", 0.9315, 0.9543, 0.7601], ["O", 0.0516, 0.22, 0.7531], ["O", 0.1684, 0.7821, 0.2925], ["O", 0.8342, 0.1596, 0.8551], ["O", 0.3221, 0.6632, 0.4204], ["O", 0.6696, 0.1393, 0.2272], ["Si", 0.6852, 0.6889, 0.0613], ["Si", 0.276, 0.8198, 0.2199], ["O", 0.9771, 0.6193, 0.8845], ["O", 0.1148, 0.1862, 0.5154], ["O", 0.2855, 0.1751, 0.7007], ["O", 0.5892, 0.0453, 0.0309], ["Si", 0.3879, 0.3589, 0.9008], ["O", 0.7167, 0.9967, 0.6263], ["Si", 0.4319, 0.764, 0.7154], ["Si", 0.4179, 0.198, 0.6936], ["Ti", 0.7306, 0.0387, 0.3209], ["Si", 0.3102, 0.561, 0.7698], ["O", 0.1699, 0.6688, 0.0358], ["O", 0.0105, 0.7372, 0.6946], ["O", 0.2788, 0.32, 0.1784], ["O", 0.6181, 0.5693, 0.0384], ["Si", 0.8235, 0.2342, 0.9752], ["O", 0.7496, 0.1134, 0.4542], ["O", 0.5057, 0.0836, 0.4132], ["Ti", 0.0327, 0.5868, 0.7458], ["Ti", 0.4331, 0.9523, 0.4323], ["O", 0.803, 0.6795, 0.9984]]}, "run_times": ["r²SCAN and HSE06 on the channel's crystal in our DFT code (4 atoms): 11 s on 16 vCPUs (Intel Xeon).", "melt, quench and vibrations of the glass with PET-MAD, 6 runs (111 atoms): 844 to 1,694 s each on 4 vCPUs (AMD EPYC, Intel Xeon).", "r²SCAN relaxation of the glass in our DFT code, 6 runs (111 atoms): 128 to 650 s each on 16 vCPUs (AMD EPYC).", "levels of the glass in our DFT code, once with HSE06 and twice with dielectric-dependent PBE0, 6 runs (111 atoms): 292 to 588 s each on 16 vCPUs (AMD EPYC, Intel Xeon).", "melt and quench of the insulator on the channel with PET-MAD, 10 runs (297 atoms): 1,269 to 1,766 s each on 16 vCPUs (AMD EPYC).", "r²SCAN relaxation of the stack in our DFT code, 10 runs (387 atoms): 393 to 1,180 s each on 16 vCPUs (AMD EPYC, Intel Xeon)."]}